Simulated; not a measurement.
{"formula": "GaSnBrCl4", "space_group": "C2/m", "property": "spin–orbit splittings at the band edges", "method": {"name": "r²SCAN with spin–orbit coupling", "program": "dft", "known_error": "In our tests on 11 semiconductors with no atom heavier than tellurium, r²SCAN's split-off energies were typically 5% under the measured ones (in Carrier and Wei, arXiv:cond-mat/0403409), while its gaps are usually too narrow, and its spin splittings have had only one test against measurement (Sakano et al., arXiv:1205.3005)."}, "notes": ["The bands, and so the gap, were made self-consistent with spin–orbit coupling, with no atom moved.", "The crystal has an inversion, which with time reversal keeps every level twofold, so no band's spins are split.", "Coordinates of k are in the reciprocal axes of the conventional cell.", "The remaining notes are on the crystal's structure and ground state.", "The gap of a halide in r²SCAN+rVV10 is typically 25 to 35% too narrow, by our tests."], "values": {"r²SCAN_gap_without_the_coupling_eV": 3.37, "r²SCAN_gap_with_the_coupling_eV": 3.32, "valence_top_at": "zone-boundary point k = (0.5, 0.5, −0.5)", "conduction_bottom_at": "near k = (0, 0.54, 0.5)", "valence_spin_splitting_meV": 0, "valence_spin_splitting_coefficient_α_eV_Å": 0, "conduction_spin_splitting_meV": 0, "conduction_spin_splitting_coefficient_α_eV_Å": 0}, "structure": {"cell": {"a": 11.614, "b": 9.043, "c": 9.533, "beta": 114.28}, "sites": [["Ga", "4i", 0.1396, 0, 0.3381], ["Sn", "4i", 0.438, 0, 0.7636], ["Br", "4i", 0.3316, 0, 0.9695], ["Cl", "4i", 0.1588, 0, 0.5761], ["Cl", "4i", 0.3315, 0, 0.3547], ["Cl", "8j", 0.0245, 0.1862, 0.2056]], "relaxed_in": "r²SCAN+rVV10", "starting_structure": "a calculated one from the Alexandria database"}, "ground_state": {"method": "r²SCAN+rVV10", "program": "dft", "energy_above_hull_meV_per_atom": 32, "magnetic_order": "none"}, "notes_on_the_results": {"notes": ["Without the coupling, neither edge is a threefold level that lies clear of the other bands, so no split-off energy is given."]}, "run_times": {"this_property": ["r²SCAN single point (14 atoms, 18 k-points): 6 s on 4 vCPUs (AMD EPYC).", "r²SCAN single point (14 atoms, 100 k-points): 9 s on 16 vCPUs (AMD EPYC).", "r²SCAN single point with band energies, 2 runs (14 atoms, 18 k-points): 7 s (bands at 80 k-points) and 12 s (bands at 53 k-points) on 16 vCPUs.", "r²SCAN single point with band energies, 2 runs (14 atoms, 18 k-points): 10 s (bands at 15 k-points) and 14 s (bands at 30 k-points) on 4 vCPUs (AMD EPYC).", "r²SCAN+SOC single point with band energies (14 atoms, 18 k-points, with a search for the band edges over many further k-points): 13 s on 16 vCPUs (AMD EPYC).", "Together these used 13 vCPU-minutes."]}}